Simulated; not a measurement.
{"formula": "PtSn(NH3)4Cl6", "space_group": "Cmce", "property": "effective masses", "method": {"name": "r²SCAN+rVV10 without spin–orbit coupling or phonons, as the bare bands' conductivity masses, averaged over each edge's carriers at 300 K", "program": "The DFT code and BoltzTraP2 26.3.1"}, "notes": ["A carrier's mass is the harmonic mean over directions.", "The distance to the next band is the least at one k-point, among the states within 0.1 eV of the edge.", "A density-of-states mass gives the effective density of states at 300 K, and can lie under the conductivity mass where a band isn't parabolic.", "Spin–orbit coupling on its heavy atoms can change the masses markedly.", "Values are capped at 50 mₑ. A heavier mass is only rough, and the interpolation's noise can make it far too light.", "Coordinates of k are in the reciprocal axes of the conventional cell.", "The remaining notes are on the crystal's structure and ground state.", "In a crystal of molecules, the gap in r²SCAN+rVV10 was typically 35 to 45% narrower than by G₀W₀ in our tests.", "With spin–orbit coupling a gap in r²SCAN+rVV10 is usually too narrow, so it needn't be nearer the real one than the gap without."], "caution": "Some of these results are doubtful; see the notes after them.", "structure": {"cell": {"a": 11.68, "b": 10.938, "c": 10.329}, "sites": [["Pt", "4a", 0, 0, 0], ["Sn", "4b", 0.5, 0, 0], ["N", "16g", 0.1251, 0.1026, 0.0867], ["H", "16g", 0.1024, 0.1916, 0.1018], ["H", "16g", 0.1449, 0.0658, 0.1748], ["H", "16g", 0.1983, 0.1046, 0.0327], ["Cl", "8f", 0, 0.1857, 0.3705], ["Cl", "16g", 0.149, 0.0893, 0.6387]], "relaxed_in": "r²SCAN+rVV10", "starting_structure": "a measured one from the Crystallography Open Database"}, "values": {"electron_mass_mₑ": 1.0, "electron_masses_by_direction_mₑ": {"along a": 0.67, "along c": 0.8, "along b": 6.4}, "electron_density_of_states_mass_mₑ": 1.4, "effective_density_of_conduction_states_at_300_K_per_cm3": 4e+19, "conduction_bottom_at": "Γ", "distance_to_the_next_conduction_band_eV": 0.6, "hole_mass_mₑ": 45, "hole_masses_by_direction_mₑ": {"along b": 19, "along c": "over 50", "along a": "over 50"}, "hole_density_of_states_mass_mₑ": 24, "effective_density_of_valence_states_at_300_K_per_cm3": 3e+21, "valence_top_at": "zone-boundary point k = (1, 0, 0)", "distance_to_the_next_valence_band_eV": 0.0}, "ground_state": {"method": "r²SCAN+rVV10", "program": "dft", "energy_above_hull_meV_per_atom": 33, "magnetic_order": "none"}, "notes_on_the_results": {"notes": ["The valence band comes within 0.02 eV of its top at Γ too.", "Holes, whose edge lies at the zone-boundary point k = (1, 0, 0): 18.6 mₑ along b, 110 along c and 210 along a, with a harmonic mean of 44.5. Their band comes within 0.02 eV of that edge at Γ, where the gap counts as direct. Their density-of-states mass, with all bands and valleys, is 24.4 mₑ. Two bands meet at the edge, to within 5 meV."], "on_the_method": {"known_error": "We have no test on crystals of molecules or on bands as narrow as its holes', whose masses depend strongly on the functional, and whose real carriers often hop as small polarons."}}, "run_times": {"this_property": ["r²SCAN+rVV10 single point with band energies, 5 runs (48 atoms, 16 k-points): from 18 s (bands at 24 k-points) to 1.7 min (bands at 320 k-points) on 16 vCPUs (Intel Xeon), summing to 5.3 min.", "BoltzTraP2, band interpolation and Boltzmann transport (48 atoms, 8 bands, 255 irreducible k-points): 4 s on 4 vCPUs (AMD EPYC).", "Together these used 85 vCPU-minutes."]}}